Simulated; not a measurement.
{"formula": "Y5Mo2O12", "space_group": "C2", "property": "a calculation that gave no result", "of": {"calculation": "a search for hops corrected in HSE06", "settings": {"ion": "Y", "by": "interstitial", "directions": 1}}, "method": {"name": "a search for hops corrected in HSE06, for the crystal as relaxed in r²SCAN+U (U = 2.7 eV on Mo)", "program": "dft"}, "notes": ["Those differ slightly, which adds to the error of any difference between the runs, and can by itself fail a check.", "The remaining notes are on the crystal's structure and ground state.", "The gap in r²SCAN+U may be too narrow, but a U on Mo or W can also open a gap in a crystal that is really a metal.", "r²SCAN+U can choose the wrong magnetic order, or give one to a crystal that really has none.", "With a U, an order of the d orbitals can distort a crystal far more than it really does."], "structure": {"cell": {"a": 12.268, "b": 5.753, "c": 7.484, "beta": 107.96}, "sites": [["Y", "2a", 0, 0, 0], ["Y", "4c", 0.1864, 0.5042, 0.3231], ["Y", "4c", 0.1949, 0.4998, 0.861], ["Mo", "2b", 0, 0.2381, 0.5], ["Mo", "2b", 0, 0.7938, 0.5], ["O", "4c", 0.0003, 0.0137, 0.2972], ["O", "4c", 0.0004, 0.5124, 0.6831], ["O", "4c", 0.1535, 0.7502, 0.0728], ["O", "4c", 0.1562, 0.2539, 0.0774], ["O", "4c", 0.1589, 0.7503, 0.5816], ["O", "4c", 0.1684, 0.2654, 0.5835]], "relaxed_in": "r²SCAN+U (U = 2.7 eV on Mo)", "starting_structure": "a measured one from the Crystallography Open Database"}, "ground_state": {"method": "r²SCAN+U", "program": "dft", "energy_above_hull_meV_per_atom": 0, "magnetic_order": "ferromagnetic"}, "notes_on_the_results": {"notes": ["No barrier is given for interstitial Y, since HSE06's saddle wasn't reached in 10 steps. The search ran in the learned potential PET-OMat, in a supercell of 76 atoms that repeats every 9.4 Å, with the crystal's lattice held. The interstitial is made by adding Y³⁺, against a uniform background charge. A real interstitial may take a lower charge than that. The lattice is r²SCAN+U's, and HSE06's own could give another barrier. r²SCAN+U by the DFT code ran first, and put the saddle that seems to limit the path at 2.37 eV, with no correction for the cell's size. That isn't HSE06's value. As the potential relaxes it in this supercell, without DFT, the interstitial is at (0.50, 0.01, 0.00), with 6 O at 2.20 to 2.24 Å and 6 Y at 3.09 to 3.22 Å. Energies are counted from the interstitial's lowest form, and the potential's values, in the same supercell, are in brackets. Those values, all of the potential's other figures below and the lengths of the hops come from structures that the potential relaxed and DFT didn't. The hop calculated in HSE06 is one in which 2 atoms move together, by 2.91 and 2.85 Å, with its saddle at 2.19 eV (2.35). DFT's steps broke off before they had settled the saddle at 2.19 eV, so that energy is only the last step's, and is no result. The potential's own energies, on structures that it relaxed and DFT didn't, give 2.35 eV in this supercell. Taken as they stand, DFT's give a path along b at 2.19 eV. That figure comes from a run that broke down, so it is no result. The potential's own figures are also in doubt, since the top of a hop that may decide the barrier changes from 2.35 to 1.21 eV between supercells of 76 and 304 atoms. Within one search, any second potential only recalculates the energies, with no atom moved, and its figures aren't given here.", "The remaining notes are on the crystal's structure and ground state.", "The crystal's relaxation began in space group C2/m with 19 atoms in the primitive cell, and didn't keep that symmetry."]}, "run_times": {"this_calculation": ["HSE06 single point, 2 runs (19 atoms, 16 k-points, spin-polarised): 2.0 to 2.5 min each on 16 vCPUs (AMD EPYC).", "r²SCAN+U single point, 2 runs (spin-polarised): 16 s (19 atoms, 16 k-points) and 91 s (77 atoms, 1 k-point, charged cell) on 4 vCPUs.", "The learned potential PET-OMat, relaxations and nudged elastic bands for an interstitial's hops, then single points of the smaller cell in MACE-MPA-0 (77 atoms, at least 6 paths, minima and saddles relaxed again with 305 atoms): 3.5 h on 16 vCPUs (AMD EPYC).", "The learned potential PET-OMat, finite-difference Hessian to precondition DFT's steps, 2 runs (77 atoms): 66 to 68 s each on 4 vCPUs (AMD EPYC).", "r²SCAN+U single point, 19 runs (77 atoms, 1 k-point, spin-polarised, charged cell): 61 s to 2.2 min each on 4 vCPUs (AMD EPYC), summing to 26 min.", "HSE06 single point, 16 runs (77 atoms, 1 k-point, spin-polarised, charged cell): 97 s to 4.7 min each on 16 vCPUs, summing to 38 min.", "r²SCAN+U single point, 2 runs (77 atoms, 1 k-point, spin-polarised, charged cell): 3.9 to 5.9 min each on 4 vCPUs (AMD EPYC).", "Together these used 71 vCPU-hours."]}}